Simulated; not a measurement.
{"material": "Two layers of WSi₂N₄, parallel, with added electrons or holes", "series": ["Two layers of WSi₂N₄, parallel: the density of added electrons changes"], "method": "Plane-wave PAW DFT in VASP, for free-standing layers, in r²SCAN+rVV10, rev-vdW-DF2, rev-vdW-DF2 with spin–orbit coupling and LDA at 550 eV and 30×30 k-points. Each method's structures were relaxed with no field or carriers, and their atoms are held, so only the electrons respond. Electrons are added, or for a negative density taken away, with Fermi–Dirac fillings at 300 K and a truncated Coulomb interaction. So their field is the same on both sides, as between two distant, equal gates. A point is null where that field would pull the electrons out into the vacuum. Energies are the electrons' free energies. There is no magnetism, and spin–orbit coupling only where it's named, though it can decide which valleys the carriers fill. VASP's BRMIX warning comes at the first mixing, since the runs start from neutral atoms. Each layer's type of structure is assumed, and it may never have been made in that form. The FFT grids are set by hand, so that compared runs share them, and VASP warns wherever one is under its accurate size.", "definitions": "A stacking's letters are its planes' sites from the bottom, with capitals for the anions and a space between layers. Two layers are parallel if the sites run the same way from the first plane of each to its second. In the eclipsed stacking the facing anions lie over each other, and the hollow ones are a third and two thirds of the cell's long diagonal from it. The bridge lies midway between the hollows. The second hollow is the first's mirror image, with the opposite steps. The potential's step is the electrostatic potential in the vacuum above less that below, and so is positive where the dipole points up. With carriers, each side's sloping potential is carried on to the plane midway between the outermost atoms. Each list runs over the stated points.", "known_errors": ["Against measurements, r²SCAN+rVV10's mean absolute error, as a share of their mean, is 38% for the steps of MoS₂'s and WSe₂'s bilayers with up to 5×10¹² carriers/cm² (Deb et al., arXiv:2206.12215; 9 values, mostly too high; 82% in changes between like cases, with 8 of 13 the right way; mark missed). The marks are our own, and were set beforehand. In rev-vdW-DF2 with spin–orbit coupling the error is 52%, with 13 of those changes the right way. Those devices had one gate, where this calculation has two, and their authors warn that the probe underestimates the step under a gate.", "With the atoms held, the lattice's own response is missing."], "added_electrons_1e13_per_cm2": [-3, -1, -0.3, 0, 0.3, 1, 3], "first hollow (AbBcBbA BcCaCcB)": {"potential's_step_mV": {"r²SCAN+rVV10": [12.7, 38.5, 87.4, 133.7, 77.9, 37.4, 17.9], "LDA": [15.0, 42.4, 93.2, 138.8, 83.9, 26.7, -9.4]}, "carriers'_share_on_each_layer_from_the_bottom": {"r²SCAN+rVV10": [[0.59, 0.41], [0.72, 0.28], [0.86, 0.14], null, [0.06, 0.94], [0.27, 0.73], [0.41, 0.59]], "LDA": [[0.6, 0.4], [0.74, 0.26], [0.87, 0.13], null, [0.04, 0.96], [0.22, 0.78], [0.37, 0.63]]}, "Fermi_level_over_the_carriers'_band_edge_meV": {"r²SCAN+rVV10": [-63.0, -10.0, 30.0, null, -19.0, 18.0, 60.0], "LDA": [-62.0, -9.0, 30.0, null, -27.0, 2.0, 25.0]}}, "energies_meV_per_cell": {"the bridge over the first hollow (AbBcBbA BcCaCcB)": {"r²SCAN+rVV10": [12.81, 12.84, 12.78, 12.71, 12.78, 12.81, 12.72], "LDA": [10.06, 10.11, 10.05, 9.97, 10.03, 10.04, 9.84]}}, "r²SCAN+rVV10_structure_of_the_first_hollow": {"cell_A": [[2.5073, -1.4476, 0.0], [2.5073, 1.4476, 0.0], [0.0, 0.0, 32.0]], "fractional_positions": {"N": "0.0000 0.0000 0.2357; 0.3333 0.3333 0.3053; 0.3333 0.3333 0.3838; 0.0000 0.0000 0.4532; 0.3333 0.3333 0.5468; 0.6667 0.6667 0.6162; 0.6667 0.6667 0.6947; 0.3333 0.3333 0.7643", "Si": "0.3333 0.3333 0.2511; 0.3333 0.3333 0.4379; 0.6667 0.6667 0.5621; 0.6667 0.6667 0.7489", "W": "0.6667 0.6667 0.3445; 0.0000 0.0000 0.6555"}}, "run_times": ["r²SCAN+rVV10 relaxation in VASP, 3 runs (7 to 14 atoms): 164 to 1,004 s each on 16 vCPUs (AMD EPYC).", "r²SCAN+rVV10 relaxation in VASP (14 atoms): 1,092 s on 32 vCPUs (Intel Xeon).", "r²SCAN+rVV10 single point with carriers in VASP, 14 runs (14 atoms): 360 to 1,625 s each on 32 vCPUs (AMD EPYC, Intel Xeon).", "rev-vdW-DF2 relaxation in VASP (7 atoms): 322 s on 8 vCPUs (AMD EPYC).", "rev-vdW-DF2 relaxation in VASP, 2 runs (14 atoms): 394 to 533 s each on 16 vCPUs (AMD EPYC).", "rev-vdW-DF2 single point with carriers in VASP, 14 runs (14 atoms): 163 to 640 s each on 32 vCPUs (AMD EPYC, Intel Xeon).", "rev-vdW-DF2 single point with carriers and spin–orbit coupling in VASP, 7 runs (14 atoms): 1,490 to 2,408 s each on 32 vCPUs (AMD EPYC, Intel Xeon).", "LDA relaxation in VASP (7 atoms): 152 s on 8 vCPUs (AMD EPYC).", "LDA relaxation in VASP, 2 runs (14 atoms): 403 to 629 s each on 16 vCPUs (AMD EPYC).", "LDA single point with carriers in VASP, 14 runs (14 atoms): 131 to 592 s each on 32 vCPUs (AMD EPYC, Intel Xeon)."]}